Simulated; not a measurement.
{"step": "O2* → 2 O*", "covered_by": "acac*, 3 in the cell, or 1.7 a nm²", "abbreviations": {"acac": "acetylacetonate, C5H7O2"}, "face": "Rh(211)", "about": "Part of a network of reactions for the thermal atomic layer deposition of Rh on itself. The slab was cut from the crystal at rev-vdW-DF2's lattice (a = 3.811 Å), and is 8.4 Å thick, with its lowest 50% of atoms held. It has (111) terraces three atoms wide, between (100) steps. In rev-vdW-DF2's tests of this slab with Cl, CO and an adatom, a finer k-mesh than the energies' moved an energy of adsorption by up to 0.02 eV (1.3%), a wider cell (where the site was the same) by 0.006 eV (0.4%), and more held layers by 0.03 eV (1.7%), where the percentages are of those energies' mean size. The clean slab has no moment in rev-vdW-DF2, but r²SCAN+rVV10 has a magnetic state that is 2 meV an atom lower, which isn't used.", "method": "Plane-wave PAW DFT in our DFT code. rev-vdW-DF2 made the structures and vibrations, from starts that learned potentials proposed, and r²SCAN+rVV10, optB88-vdW and RPBE are single points on those structures. optB88-vdW is close kin to rev-vdW-DF2, so their agreement shows little. RPBE has no dispersion, so it binds large fragments too weakly, to the slab and to each other. A star marks what is adsorbed. Energies are electronic, with no zero-point energy unless they say so. PET-MAD ran with D3 dispersion. The slab is Rh120, with its lowest 60 atoms held, in a cell of 1.78 nm² by 25 Å, with a dipole correction. Its k-mesh is 2×2 shifted for structures and 2×2 shifted for energies, which are extrapolated from a Gaussian smearing of 0.2 eV. Each energy had a search for lower electronic states. rev-vdW-DF2's also tested for a magnet, and the other methods have spin only where it found one. In a bond or a structure the slab's atoms are marked (s) and the layer's (l), and z is from the slab's highest atom under the layer alone. Atoms count as bonded within 1.22 times the sum of their covalent radii plus 0.1 Å, and hollows of different stacking aren't told apart. Wavenumbers are with the slab held still, so by the reduced mass the stretch of a bond to one of its atoms is too low, by up to about half where that atom is much the lighter. The layer is held still too, so the stretch of a heavy atom's bond to one of its light atoms can be several times too low. The layer's copies are spectators, and whatever the equation names is added to them. Every structure has that same count, which stay whole on the slab but are arranged anew, and its energy is taken against the layer alone, as its own search arranged it, which needn't be the lowest way. What is added can squeeze the spectators into the rest of a small cell, which can cost more than on a wide face at this coverage. Only a metal atom that is added, bare or in a complex, may bond to spectators, and not if one of its ligands is their like. Any other bond to one counts as another species, and so as another step. Whether such a layer would form, or last at a process's temperature, isn't tested here. Each reactant and product is at its lowest found, in a cell of its own with the whole layer. But O2* was sought by landing the free molecule, so a lower form may lie behind a barrier. A path may pass through such a form, and the values still count from the given one.", "the_layer_alone_in_rev-vdW-DF2": {"copies_by_their_bonds": {"C to 1 Rh (×2); O to 1 Rh (×2)": 2, "C to 1 Rh (×3); O to 1 Rh (×2)": 1}}, "search": "The learned potential PET-MAD began 18 scans and 40 guesses with the bonds half made, tried tops in 112 further arrangements of the spectators, and refined the lowest. DFT tried 3 of its lowest paths, and a lower one may exist. Moves between sites, of the spectators too, are taken to be faster than the step.", "known_errors": ["Against 15 barriers of small molecules on Ru, Rh, Ir and NiAl, derived from measurements (three are those of functionals that match molecular beams, one of them RPBE), the mean absolute error was 0.41 eV (46% of the mean size) in rev-vdW-DF2, 0.50 (55%) in r²SCAN+rVV10, 0.35 (39%) in optB88-vdW and 0.16 (18%) in RPBE. On average rev-vdW-DF2 put the 7 from the gas 0.56 eV (77%) too low, the 5 splittings on the surface 0.29 eV (31%) too low and the 3 recombinations 0.28 eV (22%) too high. In rev-vdW-DF2, 29 differences between them of over 0.2 eV (0.87 on average) were 58% off, and 86% had the right sign. So rev-vdW-DF2 missed our pass mark (0.2 eV and 25%, with differences under 50% off and 85% right in sign). RPBE met it. Trends between faces are barely tested. No measured case had a halogen, a precursor or a large ligand, or was on Mo or a silicide.", "That check is of clean faces. Among spectators only two values were checked, water's binding among O on Ru and CO's barrier to burning among O on Rh (with 0.44 of a layer, against the measured 0.5), and the mean absolute error was 0.18 eV (20% of the mean size) in rev-vdW-DF2, 0.33 (37%) in r²SCAN+rVV10, 0.18 (21%) in optB88-vdW and 0.27 (30%) in RPBE. These are too few for a pass.", "A lower arrangement may exist. A fragment that is no step's reactant has seldom had such a start.", "Of 161 random states and tops on covered faces, a search twice as long from another seed found one lower by over 0.1 eV for 29 (18%), by 1.12 eV at most, and only a higher one for 25. It found one for 1 of the 2 that had none.", "In 14 random cases with no spin in the narrower cells, VASP's r²SCAN+rVV10 gave the saddles' heights over their two ends within 0.008 eV of this program's on average (1.0% of their mean size), and 0.04 eV at worst."], "outcome": "The top is a saddle that was converged on DFT's forces, with a negative curvature along its mode. DFT relaxations from its two sides gave the structures before and after it. Those could stop at 0.05 eV/Å, so either may be a shelf and no true minimum.", "top_above_the_reactants_eV": {"covered": {"rev-vdW-DF2": 0.18, "r²SCAN+rVV10": 0.28, "optB88-vdW": 0.16, "RPBE": 0.17, "range": "0.12 eV, 61% of their mean size (0.12 eV without RPBE)"}}, "top_above_the_free_molecule_eV": {"covered": {"rev-vdW-DF2": -2.08, "r²SCAN+rVV10": -1.91, "optB88-vdW": -2.15, "RPBE": -1.47, "range": "0.68 eV, 36% of their mean size (0.24 eV without RPBE)", "signs": "agree"}, "clean": {"rev-vdW-DF2": -1.99, "r²SCAN+rVV10": -1.82, "optB88-vdW": -2.04, "RPBE": -1.42}}, "top_above_the_products_eV": {"covered": {"rev-vdW-DF2": 2.61, "r²SCAN+rVV10": 2.87, "optB88-vdW": 2.61, "RPBE": 2.53, "range": "0.34 eV, 13% of their mean size (0.26 eV without RPBE)"}, "clean": {"rev-vdW-DF2": 2.68, "r²SCAN+rVV10": 2.93, "optB88-vdW": 2.66, "RPBE": 2.56}}, "reaction_energy_eV": {"covered": {"rev-vdW-DF2": -2.44, "r²SCAN+rVV10": -2.59, "optB88-vdW": -2.46, "RPBE": -2.36, "range": "0.23 eV, 9% of their mean size (0.15 eV without RPBE)", "signs": "agree"}}, "rise_of_the_top_from_the_clean_face_eV": {"rev-vdW-DF2": -0.1, "r²SCAN+rVV10": -0.1, "optB88-vdW": -0.11, "RPBE": -0.05, "range": "0.06 eV, of values near zero (0.01 eV without RPBE)", "signs": "agree"}, "rates": {"about": "By transition-state theory, at kT/h over the highest in free energy of the top and the two sides, with no tunnelling, diffusion or count of equivalent paths. Where two fragments meet, a constant is per site, and is to be multiplied by both coverages. The adsorbate's atoms vibrate harmonically on a rigid slab, with imaginary modes and those under 50 cm⁻¹ raised to that, which understates the entropy of what is loosely bound. They leave out the layer's own vibrations and the entropy of its arrangements.", "°C": [200, 300, 400], "forward": {"rev-vdW-DF2_zero_point_change_to_the_top_eV": -0.03, "rev-vdW-DF2_prefactor_over_the_top_at_300_°C_per_s": "7.5e+12", "log10_rate_constant_per_s": {"rev-vdW-DF2": [11.3, 11.6, 11.8], "r²SCAN+rVV10": [10.2, 10.7, 11.1], "optB88-vdW": [11.5, 11.8, 12.0], "RPBE": [11.4, 11.7, 11.9], "range": [1.3, 1.1, 0.9], "range_without_RPBE": [1.3, 1.1, 0.9]}}, "backward": {"rev-vdW-DF2_zero_point_change_to_the_top_eV": -0.03, "rev-vdW-DF2_prefactor_over_the_top_at_300_°C_per_s": "1.1e+13", "log10_rate_constant_per_s": {"rev-vdW-DF2": [-14.5, -9.7, -6.3], "r²SCAN+rVV10": [-17.2, -11.9, -8.1], "optB88-vdW": [-14.5, -9.7, -6.3], "RPBE": [-13.6, -8.9, -5.6], "range": [3.6, 3.0, 2.5], "range_without_RPBE": [2.7, 2.2, 1.8]}}, "from_the_gas": {"about": "Of an ideal gas that is trapped at every collision, and then either leaves or takes this step, on 15 sites a nm². It assumes a free way to where the path begins, which may be a ready hole in the layer, so the real chance may be orders of magnitude lower.", "collisions_per_site_and_s_at_10_Pa": [14000.0, 13000.0, 12000.0], "log10_chance_per_collision_if_the_way_in_is_free": {"rev-vdW-DF2": [0.0, 0.0, 0.0], "r²SCAN+rVV10": [0.0, 0.0, 0.0], "optB88-vdW": [0.0, 0.0, 0.0], "RPBE": [0.0, 0.0, 0.0], "range": [0.0, 0.0, 0.0], "range_without_RPBE": [0.0, 0.0, 0.0]}}}, "in_rev-vdW-DF2": {"apart": {"O2*": "O to 1 Rh (×2)", "O*": "O to 2 Rh"}, "along_the_path": {"before": {"eV_against_the_top_on_the_structures_mesh": -0.17, "parting_O1–O2_Å": 1.39, "bonded": "O to 1 Rh (×2)"}, "top": {"eV_against_the_top_on_the_structures_mesh": 0.0, "parting_O1–O2_Å": 1.69, "bonded": "O to 1 Rh (×2)"}, "after": {"eV_against_the_top_on_the_structures_mesh": -0.54, "parting_O1–O2_Å": 3.07, "bonded": "O to 1 Rh (×2)"}}, "at_the_top": {"bonds_to_the_slab_Å": {"O1–Rh(s)": [1.81], "O2–Rh(s)": [1.81]}, "bader_charge_e": -0.86, "bader_charges_e": {"O1": -0.43, "O2": -0.43}, "work_function_eV": {"the_layer_alone": 4.52, "with_it": 4.72}, "wavenumbers_cm-1": "403i 80 209 256 578 600", "to_the_nearest_spectators_Å": ["O2–H(l) 3.01", "O1–H(l) 3.61", "O2–H(l) 3.63"], "structure_Å": "O1 0.00 0.00 1.68; O2 0.32 -1.66 1.68; Rh(s) -0.65 0.40 0.04; Rh(s) -0.13 -2.25 0.03; H(l) 2.39 -3.80 2.15; H(l) 2.60 2.27 2.74; H(l) 3.93 -2.01 2.00"}}, "notes": ["Some of the clean face's values are from a cell of another width."], "doubts": ["The barrier to getting through the layer from the gas has no estimate here, and may be what limits this step.", "Some of these results are doubtful; see the notes after them."], "notes_on_the_results": {"doubts": ["In rev-vdW-DF2 1 of 4 starts of O2* didn't stay as they were. The lowest of those became 2 O*, 1.90 eV below the given state, which may be short-lived."]}, "run_times": ["a search for a fragment's layers with the learned potential PET-MAD (260 atoms): 11,988 s on 16 vCPUs (AMD EPYC).", "anneals by molecular dynamics, and relaxations with a learned potential, and not DFT (162 atoms): 139 s on one shared H100.", "relaxations with a learned potential, and not DFT (162 atoms): 3 s on one shared H100.", "rev-vdW-DF2 relaxation of a slab in our DFT code, 4 runs (162 atoms): 449 to 1,946 s each on 16 vCPUs (AMD EPYC).", "rev-vdW-DF2 single point on a slab in our DFT code, with a search for lower electronic states, 4 runs (162 to 164 atoms): 250 to 1,125 s each on 16 vCPUs (AMD EPYC, Intel Xeon).", "a search for a fragment's poses with the learned potential PET-MAD (122 atoms): 332 s on 16 vCPUs (Intel Xeon).", "a search for a step's saddles with the learned potential PET-MAD, 2 runs (122 to 164 atoms): 1,060 to 1,687 s each on 16 vCPUs (AMD EPYC, Intel Xeon).", "a search for a fragment's poses among spectators with the learned potential PET-MAD (164 atoms): 608 s on 16 vCPUs (Intel Xeon).", "rev-vdW-DF2 search for a saddle and its ends in our DFT code, with the learned potential PET-MAD choosing the steps (164 atoms): 5,815 s on 16 vCPUs (Intel Xeon).", "r²SCAN+rVV10 single point on a slab in our DFT code, with a search for lower electronic states, 2 runs (162 to 164 atoms): 286 to 669 s each on 16 vCPUs (AMD EPYC, Intel Xeon).", "optB88-vdW single point on a slab in our DFT code, with a search for lower electronic states, 2 runs (162 to 164 atoms): 98 to 106 s each on 16 vCPUs (AMD EPYC).", "RPBE single point on a slab in our DFT code, with a search for lower electronic states, 2 runs (162 to 164 atoms): 103 to 128 s each on 16 vCPUs (AMD EPYC, Intel Xeon).", "rev-vdW-DF2 force constants of an adsorbate by finite differences in our DFT code (164 atoms): 515 s on 16 vCPUs (AMD EPYC)."]}